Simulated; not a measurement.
{"material": "amorphous Si₆₄N₂₂H₁₄ at 2.447 g/cm³", "family": "covalent amorphous films", "design": {"base": "Si", "second": "H", "second_percent": 14, "third": "N", "third_percent": 22, "fourth": null, "fourth_percent": 0, "packing": 99}, "nominal_atomic_percent": {"H": 14.0, "N": 22.0, "Si": 64.0}, "method": "One cell of this glass, which learned potentials quenched from the melt and DFT then relaxed. One cell's values scatter about the glass's. Springs hindered gas molecules from forming while it was hot, and where there is Si they also hinder any O from bonding to C or H. The density is an input. So fast a quench leaves far more dangling bonds than a real film has, and the composition may really crystallise or unmix. VASP then calculated the cells in r²SCAN+rVV10 at one k-point, without spin. A cell counts as relaxed if no force is over 0.15 eV/Å. A learned potential proposes how the ions follow a strain or a field, and directions in which it slides are pinned. That can leave one cell's modulus a fifth too high. The moduli are Voigt's averages, an upper bound. Neighbours are counted within 0.4 Å of the sum of their covalent radii but not across four-membered rings, and their means are over the atoms other than hydrogen. The mean bond length averages each kind of bond's median, and leaves out bonds to hydrogen. The formation energy is from the elements' crystals and molecules, whose runs had their own cutoff and k-meshes, with no correction. The electrons' responses are plain r²SCAN's. The spectrum is of independent electrons on a finer mesh, with the empty bands raised by HSE06's shift. The index is at 633 nm, from ε∞ in a finite field, with that spectrum's dispersion. A defect's absorption can pull a cell's index below √ε∞.", "check_against_measurements": {"summary": "Against measurements on deposited films, at their measured densities, this method's mean error, and its root-mean-square error in a change, were: Young's modulus 15% high and 31% (9 cases, and 4 with no value); index 31% high and 76% (10 cases, and 7 with no value); dielectric constant κ 4% low and 23% (13 cases, and 1 with no value). Over amorphous materials of all sorts, they were 1% high and 2% for 50 bond lengths, and 1% high and 13% for 53 coordination numbers. The index did no better than predicting no change. No formation energy or thermal conductivity was compared.", "properties": {"Young's modulus": {"bar": "missed, with an error in a change of 31%, against a bar of 22% and 143% for predicting no change", "least_change_taken_as_resolved": "37%"}, "dielectric constant κ": {"bar": "missed, with an error in a change of 23%, against a bar of 15% and 40% for predicting no change", "least_change_taken_as_resolved": "27%"}, "mean bond length": {"bar": "missed, with an error in a change of 2.7% among films, against a bar of 2% and 22% for predicting no change", "least_change_taken_as_resolved": "4%"}, "mean coordination number": {"bar": "missed, with an error in a change of 13% (15% among films), against a bar of 10% and 69% for predicting no change", "least_change_taken_as_resolved": "17%"}}, "failed": {"refractive index": "an error in a change of 76%, against a bar of 3.5% and 18% for predicting no change"}}, "atoms_in_the_cell": {"H": 16, "N": 24, "Si": 71}, "density_g_per_cm3": 2.447, "youngs_modulus_gpa": 139.078, "mean_coordination": 3.768, "mean_bond_length_angstrom": 2.11, "formation_energy_ev_per_atom": -0.191, "pressure_gpa": -0.055, "bulk_modulus_gpa": 91.77, "shear_modulus_gpa": 55.747, "hse06_gap_between_levels_at_gamma_ev": 0.255, "failures": ["It gave no response to a field. Its gap in r²SCAN is under 0.25 eV, which is too narrow for a finite field."], "structure_from_the_learned_potential": {"cubic_cell_side_angstrom": 11.677, "positions_angstrom": {"H": [[5.714, 6.491, 1.469], [2.172, 7.521, 11.084], [5.463, 3.542, 0.952], [10.436, 5.187, 1.971], [8.882, 8.169, 8.099], [10.831, 7.607, 2.226], [2.453, 4.306, 6.166], [2.134, 6.573, 9.289], [7.69, 0.254, 9.606], [10.823, 6.581, 4.44], [5.454, 9.546, 8.816], [5.782, 8.464, 11.342], [1.99, 3.844, 7.938], [4.812, 8.259, 6.821], [10.553, 10.823, 1.845], [3.504, 4.032, 11.379]], "N": [[10.189, 9.017, 0.081], [7.546, 10.092, 7.456], [2.975, 9.164, 8.372], [8.685, 11.455, 0.276], [11.63, 6.761, 11.55], [9.013, 6.793, 10.535], [8.015, 9.426, 10.205], [3.484, 9.635, 11.27], [5.215, 9.667, 1.917], [11.134, 7.742, 8.872], [1.577, 0.002, 0.863], [0.596, 1.233, 10.203], [7.931, 7.953, 1.21], [3.321, 0.058, 9.326], [0.313, 5.422, 7.418], [3.402, 7.648, 1.657], [3.103, 2.315, 1.587], [10.199, 10.454, 8.543], [3.683, 4.893, 2.189], [1.061, 9.042, 1.207], [5.926, 11.066, 11.253], [7.153, 7.633, 5.88], [1.02, 10.156, 10.044], [5.037, 7.343, 3.974]], "Si": [[1.948, 6.41, 4.42], [11.639, 9.445, 8.792], [9.242, 4.466, 4.934], [5.119, 9.668, 0.175], [6.391, 10.667, 2.829], [2.31, 1.472, 9.844], [1.11, 5.526, 0.327], [1.655, 9.452, 7.203], [2.923, 1.061, 0.433], [6.499, 1.291, 2.063], [4.313, 8.502, 2.858], [4.413, 4.58, 9.091], [10.047, 1.175, 3.242], [8.703, 8.296, 11.354], [8.688, 9.53, 8.589], [9.626, 2.893, 11.565], [0.046, 4.604, 9.002], [2.187, 5.2, 9.869], [4.157, 6.11, 4.919], [4.738, 0.68, 8.434], [7.909, 8.818, 2.776], [10.705, 6.563, 10.102], [2.51, 8.48, 0.434], [4.574, 8.491, 8.266], [10.217, 10.701, 0.396], [7.548, 5.827, 10.674], [6.539, 11.489, 7.112], [8.71, 1.233, 1.283], [7.754, 3.552, 10.192], [5.888, 2.884, 6.051], [1.095, 4.881, 5.952], [5.245, 0.935, 0.096], [0.487, 11.455, 11.135], [8.511, 2.249, 4.753], [5.746, 10.609, 5.07], [6.941, 6.409, 7.116], [9.487, 9.41, 4.457], [2.749, 10.168, 9.77], [3.989, 3.697, 1.034], [7.512, 9.344, 5.884], [5.549, 2.506, 9.878], [2.552, 6.182, 2.097], [2.847, 9.985, 3.818], [6.313, 3.095, 3.677], [1.495, 8.539, 5.099], [5.75, 6.564, 9.217], [11.309, 3.344, 5.084], [6.76, 7.253, 4.211], [2.074, 2.395, 7.719], [2.975, 0.465, 4.708], [10.035, 0.55, 8.088], [7.555, 10.999, 10.747], [1.024, 11.434, 5.791], [7.173, 6.339, 1.251], [11.227, 10.952, 3.934], [7.589, 5.182, 3.352], [2.52, 2.286, 3.238], [11.179, 4.091, 1.282], [4.056, 4.098, 3.722], [0.039, 1.619, 6.76], [10.947, 7.828, 5.268], [1.269, 10.501, 2.167], [10.882, 6.787, 7.39], [3.94, 1.659, 6.477], [5.112, 4.978, 6.786], [8.968, 5.37, 7.086], [0.188, 2.633, 2.978], [8.072, 1.596, 6.955], [11.348, 8.078, 0.926], [10.894, 2.219, 9.653], [8.932, 3.363, 8.228]]}}, "structure_relaxed_by_dft": {"cubic_cell_side_angstrom": 11.677, "positions_angstrom": {"H": [[5.718, 6.446, 1.497], [2.129, 7.508, 11.125], [5.465, 3.56, 0.931], [10.411, 5.203, 2.005], [8.884, 8.103, 8.117], [10.825, 7.598, 2.272], [2.535, 4.288, 6.083], [2.251, 6.66, 9.383], [7.686, 0.222, 9.569], [10.872, 6.574, 4.417], [5.434, 9.594, 8.846], [5.766, 8.447, 11.299], [2.168, 3.893, 7.938], [4.847, 8.344, 6.812], [10.548, 10.838, 1.823], [3.47, 3.951, 11.361]], "N": [[10.172, 9.011, 0.114], [7.538, 10.044, 7.439], [2.969, 9.169, 8.37], [8.655, 11.437, 0.279], [11.63, 6.775, 11.581], [9.034, 6.77, 10.543], [8.013, 9.404, 10.211], [3.463, 9.628, 11.28], [5.229, 9.655, 1.9], [11.161, 7.724, 8.868], [1.508, 0.036, 0.812], [0.515, 1.202, 10.1], [7.931, 7.922, 1.214], [3.283, 0.066, 9.34], [0.415, 5.445, 7.436], [3.387, 7.66, 1.694], [3.089, 2.324, 1.597], [10.182, 10.414, 8.532], [3.697, 4.892, 2.203], [1.041, 9.062, 1.23], [5.902, 11.063, 11.233], [7.214, 7.592, 5.86], [0.998, 10.147, 10.036], [5.052, 7.348, 3.984]], "Si": [[1.964, 6.458, 4.45], [11.646, 9.426, 8.775], [9.235, 4.412, 4.961], [5.108, 9.648, 0.16], [6.406, 10.659, 2.811], [2.243, 1.484, 9.825], [1.115, 5.541, 0.361], [1.658, 9.483, 7.194], [2.86, 1.093, 0.417], [6.463, 1.279, 2.038], [4.322, 8.519, 2.874], [4.44, 4.627, 9.105], [10.006, 1.161, 3.22], [8.703, 8.276, 11.362], [8.67, 9.475, 8.588], [9.613, 2.897, 11.555], [0.202, 4.616, 9.033], [2.265, 5.277, 9.952], [4.176, 6.127, 4.947], [4.725, 0.648, 8.458], [7.924, 8.806, 2.767], [10.732, 6.546, 10.113], [2.488, 8.48, 0.461], [4.589, 8.521, 8.263], [10.189, 10.693, 0.389], [7.546, 5.83, 10.668], [6.514, 11.434, 7.107], [8.668, 1.236, 1.26], [7.746, 3.551, 10.181], [5.874, 2.865, 6.042], [1.171, 4.896, 5.964], [5.183, 0.914, 0.08], [0.42, 11.454, 11.078], [8.459, 2.2, 4.734], [5.734, 10.568, 5.061], [6.989, 6.407, 7.149], [9.513, 9.39, 4.436], [2.73, 10.163, 9.779], [3.985, 3.697, 1.035], [7.533, 9.309, 5.854], [5.543, 2.516, 9.889], [2.558, 6.182, 2.14], [2.874, 10.055, 3.79], [6.32, 3.075, 3.655], [1.526, 8.616, 5.075], [5.791, 6.615, 9.217], [11.36, 3.408, 5.086], [6.787, 7.214, 4.198], [2.076, 2.447, 7.71], [2.948, 0.508, 4.717], [9.987, 0.507, 8.117], [7.539, 10.983, 10.729], [0.998, 11.468, 5.811], [7.179, 6.307, 1.25], [11.223, 10.955, 3.947], [7.61, 5.126, 3.324], [2.46, 2.293, 3.239], [11.14, 4.115, 1.28], [3.996, 4.097, 3.764], [0.001, 1.657, 6.756], [10.98, 7.82, 5.263], [1.239, 10.543, 2.149], [10.934, 6.767, 7.386], [3.933, 1.638, 6.501], [5.176, 4.987, 6.771], [9.025, 5.361, 7.115], [0.141, 2.638, 2.97], [7.978, 1.616, 6.938], [11.33, 8.081, 0.969], [10.86, 2.302, 9.604], [8.964, 3.31, 8.224]]}}, "run_times": ["melt and quenches on learned NEPs in LAMMPS, and an anneal on PET-MAD-S 1.6, 6 runs (111 to 112 atoms): 6,137 to 6,366 s each on 4 vCPUs (AMD EPYC).", "r²SCAN+rVV10 relaxation in VASP, 6 runs (111 to 112 atoms): 428 to 1,588 s each on 16 vCPUs (AMD EPYC, Intel Xeon).", "r²SCAN response to a field in VASP, 3 runs (111 atoms): 1,666 to 2,311 s each on 16 vCPUs (AMD EPYC).", "r²SCAN+rVV10 force constants in VASP, 3 runs (111 atoms): 417 to 959 s each on 16 vCPUs (AMD EPYC, Intel Xeon).", "r²SCAN+rVV10 elastic constants in VASP, 6 runs (111 to 112 atoms): 674 to 1,329 s each on 16 vCPUs (AMD EPYC, Intel Xeon).", "HSE06 levels in VASP, 4 runs (111 atoms): 94 to 150 s each on 16 vCPUs (AMD EPYC, Intel Xeon).", "r²SCAN optical spectrum in VASP, 4 runs (111 atoms): 573 to 745 s each on 16 vCPUs (AMD EPYC).", "r²SCAN response to a field in VASP, with no result: 54 s on 16 vCPUs (Intel Xeon)."]}